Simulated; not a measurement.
{"formula": "Sr2CaNpO6", "space_group": "P2_1/c", "property": "electric field gradients and quadrupole couplings", "method": {"name": "r²SCAN+U (U = 1 eV on Np)", "program": "dft", "known_error": "In our tests on 74 crystals, none a known magnet or with a U, 83 quadrupole couplings lay typically 10% from the measured ones, but small ones can be far off, and in four salts with nearly degenerate d orbitals Fe's Mössbauer splittings were mostly 1.6 to 3 times too large."}, "notes": ["The gradients are for atoms at rest. Vzz is the tensor's principal value of largest size. A coupling is the size of eQVzz/h, for the isotope's tabulated quadrupole moment Q (Stone, IAEA, INDC(NDS)-0833, 2021). A site's number counts its element's sites in the structure's order.", "Spin–orbit coupling is left out, which can move the gradients at and beside Np. In our tests it moved some heavy elements' by next to nothing, and Bi's in Bi₂Se₃ by over half.", "The gradients are those of the magnetic state, whose order, uneven filling of the orbitals or slight distortion can give a site a gradient or an asymmetry that the structure's symmetry forbids. Where it makes a site's atoms differ, the largest is given. An NQR line leaves out the hyperfine field of that order, which would split it.", "The remaining notes are on the crystal's structure and ground state.", "The ground state's moments on neptunium are the spins alone, without the orbital moments that spin–orbit coupling brings. The real moments on neptunium, and their order, may be quite different, or they may vanish.", "With spin–orbit coupling a gap in r²SCAN+U is usually too narrow, so it needn't be nearer the real one than the gap without.", "r²SCAN+U can choose the wrong magnetic order, or give one to a crystal that really has none."], "caution": "Some of these results are doubtful; see the notes after them.", "structure": {"cell": {"a": 5.909, "b": 6.062, "c": 10.27, "beta": 124.99}, "sites": [["Sr", "4e", 0.2355, 0.0477, 0.7479], ["Ca", "2a", 0, 0, 0], ["Np", "2d", 0.5, 0, 0.5], ["O", "4e", 0.1706, 0.1889, 0.4523], ["O", "4e", 0.2546, 0.7207, 0.4412], ["O", "4e", 0.3663, 0.04, 0.266]], "relaxed_in": "r²SCAN+U (U = 1 eV on Np)", "starting_structure": "a calculated one from the Alexandria database"}, "values": {"sites": {"Sr": {"Vzz_1e21_V_per_m2": -5.09, "asymmetry": 0.34, "isotope": "87Sr", "quadrupole_coupling_size_MHz": 37.6, "highest_NQR_line_MHz": 6.2}, "Ca": {"Vzz_1e21_V_per_m2": 0.67, "asymmetry": 0.95, "isotope": "43Ca", "quadrupole_coupling_size_MHz": 0.659, "highest_NQR_line_MHz": 0.128}, "Np": {"Vzz_1e21_V_per_m2": null}, "O1": {"Vzz_1e21_V_per_m2": 1.76, "asymmetry": 0.98, "isotope": "17O", "quadrupole_coupling_size_MHz": 1.09, "highest_NQR_line_MHz": 0.29}, "O2": {"Vzz_1e21_V_per_m2": 1.83, "asymmetry": 0.98, "isotope": "17O", "quadrupole_coupling_size_MHz": 1.13, "highest_NQR_line_MHz": 0.301}, "O3": {"Vzz_1e21_V_per_m2": 2.04, "asymmetry": 0.24, "Vzz_axis": "towards a neighbouring Np", "isotope": "17O", "quadrupole_coupling_size_MHz": 1.26, "highest_NQR_line_MHz": 0.375}}}, "ground_state": {"method": "r²SCAN+U", "program": "dft", "energy_above_hull_meV_per_atom": 0, "magnetic_order": "ferromagnetic", "kind_of_order_is_decided_in_this_method": false}, "notes_on_the_results": {"notes": ["In 10²¹ V/m², Vzz comes out as +9.34 (asymmetry 0.49) at Np. That isn't given as a value, since the f shell may be partly filled, and this calculation can't be relied on for which of its orbitals are filled.", "By Löwdin's projections, O1's p orbital along the axis of Vzz holds 1.54 electrons, and the two across it 1.64 each on average; O2's p orbital along the axis of Vzz holds 1.55 electrons, and the two across it 1.65 each on average; O3's p orbital along the axis of Vzz holds 1.54 electrons, and the two across it 1.65 each on average. These counts move charge from anions to cations, so they compare only between sites with like neighbours, and to about 0.03 electron. In our tests an imbalance of under 0.2 electron followed the gradient poorly.", "Where the asymmetry is near 1, Vzz's sign and axis say little.", "The remaining notes are on the crystal's structure and ground state.", "The magnetic order is undecided, since the lowest states are too close to rank with confidence.", "The electrons with a U may settle in several states, and this is the lowest that a search found in this cell."]}, "run_times": {"this_property": ["r²SCAN+U single point with electric field gradients (20 atoms, 144 k-points, spin-polarised): 51 s on 16 vCPUs (Intel Xeon).", "r²SCAN+U single point (20 atoms, 144 k-points, spin-polarised): 58 s on 16 vCPUs (Intel Xeon).", "Together these used 29 vCPU-minutes."]}}